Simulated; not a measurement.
{"series": "RuI*, on the clean faces of conductors", "what_changes": "the face", "about": "These values are gathered from the members' own records, and the series may have further members that aren't given here. A pair of members is compared in the methods that have both. The methods disagree on it if two put it in opposite orders, each by more than any stated margin, and it's otherwise too close to tell if one is within that margin. Signs are counted likewise. A percentage is null where the mean size is within the margin. Agreement between methods doesn't show that they're right.", "quantities": [{"quantity": "the energy of Ru(solid) + HI(g) → RuI* + 0.5 H2(g), in eV", "methods_and_checks": ["Plane-wave PAW DFT. rev-vdW-DF2 made the structures and vibrations, from starts that learned potentials proposed, and r²SCAN+rVV10, optB88-vdW and RPBE are single points on those structures. optB88-vdW is close kin to rev-vdW-DF2, so their agreement shows little, and RPBE has no dispersion, so it binds large fragments too weakly. A star marks what is adsorbed. Each fragment is alone in its cell on a clean face, where a film that grows is crowded and rough. Energies are electronic, with no zero-point energy unless they say so. Against 9 binding energies of H, O and small molecules on Ru, Rh and Ir, derived from measurements, the mean absolute error was 0.33 eV (29% of the mean size) in rev-vdW-DF2, 0.49 (43%) in r²SCAN+rVV10, 0.33 (29%) in optB88-vdW and 0.29 (25%) in RPBE. In rev-vdW-DF2, all of them were too strong. RPBE's error is mostly that of NH₃ and two alkanes, which it binds too weakly or not at all. In rev-vdW-DF2, 7 differences between them of over 0.2 eV (0.61 on average) were 25% off, and 100% had the right sign. So rev-vdW-DF2 missed our pass mark (0.2 eV and 25%, with differences under 50% off and 85% right in sign). Trends between faces are barely tested. No measured case had a halogen, a precursor or a large ligand, or was on Mo or a compound. In all 26 whole reactions that were checked against tabulated enthalpies (of metal halides, carbonyls and RuO₄), all four methods put the way from the gaseous precursor to the film too far uphill, by a mean 1.6 to 1.9 eV a molecule (47% to 57% of the mean size). Their spread doesn't show this error, and how it's shared among the steps is unknown."], "members": [{"member": "CsCl-type RuSi(110)", "rev-vdW-DF2": -0.09, "r²SCAN+rVV10": -0.38, "optB88-vdW": -0.21, "RPBE": 0.21}, {"member": "Ru(0001)", "note": "It has a pose 0.17 eV lower in rev-vdW-DF2 that counts as broken, though its Ru–I distance is only 3.49 Å, so its energy depends on where a bond is taken to end. In DFT 4 of its 5 starts didn't stay whole, and the lowest of those became Ru* + I*, so this minimum may be a high and short-lived one, whose energy is no guide to how strongly the face binds it.", "rev-vdW-DF2": -0.68, "r²SCAN+rVV10": -0.87, "optB88-vdW": -0.78, "RPBE": -0.23}, {"member": "RuAl(100)", "rev-vdW-DF2": -0.8, "r²SCAN+rVV10": -0.62, "optB88-vdW": -1.02, "RPBE": -0.96}], "agreement": {"margin": 0.05, "all methods but RPBE": {"on_each_member's_sign": {"agree": 3, "disagree": 0}, "on_each_pair's_order": {"agree": 2, "disagree": 1}}, "all methods": {"on_each_member's_sign": {"agree": 2, "disagree": 1}, "on_each_pair's_order": {"agree": 2, "disagree": 1}}, "r²SCAN+rVV10 against rev-vdW-DF2": {"on_each_member's_sign": {"agree": 3, "disagree": 0}, "on_each_pair's_order": {"agree": 2, "disagree": 1}, "mean_difference": -0.1, "mean_absolute_difference_as_percent_of_the_mean_size": 42.0, "mean_absolute_difference_in_changes_between_members_as_percent_of_their_mean_size": 66.2}, "optB88-vdW against rev-vdW-DF2": {"on_each_member's_sign": {"agree": 3, "disagree": 0}, "on_each_pair's_order": {"agree": 3, "disagree": 0}, "mean_difference": -0.147, "mean_absolute_difference_as_percent_of_the_mean_size": 28.0, "mean_absolute_difference_in_changes_between_members_as_percent_of_their_mean_size": 16.9}, "RPBE against rev-vdW-DF2": {"on_each_member's_sign": {"agree": 2, "disagree": 1}, "on_each_pair's_order": {"agree": 3, "disagree": 0}, "mean_difference": 0.197, "mean_absolute_difference_as_percent_of_the_mean_size": 58.0, "mean_absolute_difference_in_changes_between_members_as_percent_of_their_mean_size": 85.9}}}]}